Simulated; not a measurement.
{"material": "amorphous SiO₂/largely crystalline HfO₂ with an oxide layer of 75% Sr and 25% Mg", "family": "dipole layers between amorphous silica and largely crystalline hafnia", "design": {"dopant": "Mg", "codopant": "Sr", "share": 75}, "added_cations_1e14_per_cm2": {"Mg": 1.81, "Sr": 5.44}, "method": "Learned potentials made this structure. NEP89 quenched the two films, and PET-MAD relaxed them, and then, with every mass set to 25 u, melted the middle of the stack at 5000 K, held it at 3200 K for 4.5 ps, cooled it to 1400 K in 9 ps and then to 100 K, and relaxed it. r²SCAN at 500 eV (PAW, Γ point, dipole correction) then relaxed it for up to 12 steps, towards 0.12 eV/Å. Atoms tagged 0 stayed where the potentials put them, and those tagged 2 moved as one body. The undoped stacks' and crystalline oxides' values were calculated beforehand in the DFT code, with the same PAW files. A threshold shift is the vacuum step of a blank, which is the same stack with a layer of HfO₂, less this stack's.", "check_against_measurements": "This method missed its check: for six elements, differences between mean shifts were 0.32 V off, where 0.25 was allowed and predicting no change gives 0.44. That supports a large change's direction, and not its size. The other quantities are unchecked. Measured with Sr alone, in other stacks: the most negative of five caps of unknown dose (Kirsch et al., Applied Physics Letters, 2008), whose shifts were 0.25 to 0.6 V in size (Sivasubramani et al., VLSI Symposium 2007).", "limits": "There is no silicon channel, gate metal or fixed charge, and the layer was put at the interface by hand. The potentials have no explicit long-range electrostatics. PET-MAD's energies favour large dipoles more than r²SCAN's do, so it probably exaggerates differences between layers. The slab's free faces can set its gap. The melt's height is fixed by an assumed volume for each oxide, which the added thickness mostly repeats.", "note": "This is one small glass. Its step scatters from glass to glass by 0.6 to 1.2 V, depending on the layer, so only the mean of many is a prediction. A state's shares are as the DFT code divides it among the atoms, and another division would give other shares.", "zero_of_the_shifts": "The blank only adds HfO₂ to HfO₂, which should shift nothing, yet its vacuum step lies 0.26 ± 0.05 V from that of the stack with no layer, for an unknown cause. So the zero of these shifts is unsure by about that much, and those from the blank were mostly more negative than the measured ones.", "threshold_shift_of_all_cells_V": {"mean": -1.016, "standard_error": 0.078, "cells": 127, "mean_from_the_stack_with_no_layer": -0.744}, "r2SCAN": {"vacuum_step_hafnia_less_silica_eV": -1.718, "slab_gap_eV": 3.977, "highest_filled_state_shares": {"O": 0.95, "Si": 0.03, "Hf": 0.01, "Sr": 0.01, "Mg": 0.0}, "lowest_empty_state_shares": {"O": 0.39, "Si": 0.0, "Hf": 0.61, "Sr": 0.0, "Mg": 0.0}, "threshold_shift_V": 0.041, "largest_force_left_eV_per_angstrom": 1.841, "dopants": {"Mg": {"effective_coordination_number": 4.4, "oxygen_bond_angstrom": 2.032, "share_of_its_oxygens_on_Si": 0.44, "share_of_its_oxygens_on_Hf": 0.78}, "Sr": {"effective_coordination_number": 5.33, "oxygen_bond_angstrom": 2.552, "share_of_its_oxygens_on_Si": 0.61, "share_of_its_oxygens_on_Hf": 0.52}}, "Si_O_Si_bridges": 42, "oxygens_on_one_Si": 12, "O_O_bonds": 0}, "structure_from_the_learned_potentials": {"cell_angstrom": [10.5, 10.5, 29.0], "elements": "O O O O Si O O Si Si Si O O Si O O O O Si Si O O O O O Si Si O Si O O O O O Si Si Si O Si Si Si Si O O O O O O Si O O O O O O O O O O Si Si Si O O Si O O Si O O O Si O O O Hf O O Hf O O O Hf O O Hf O Hf Hf O O O O Hf Hf Hf O O O Hf Hf O O O O O O O Hf Hf Hf Hf O O Hf Hf O O O O Hf O O Hf Hf O Hf O Hf O O O Hf O O O O O O Hf O O O O O O Sr Sr O Mg Sr Mg O Sr O O O Sr Sr O O", "tags": "0100101111100111011011101001101010000000011100100110101000010000011011102121121212222122211211122112222222111111122211111211211212121212222212111111111111111111", "positions_angstrom": [[6.782, 2.084, 7.6], [9.837, 6.081, 13.006], [2.41, 1.189, 8.398], [6.141, 0.869, 5.361], [2.3, 8.262, 13.283], [6.708, 7.78, 6.629], [5.914, 8.582, 14.176], [0.043, 1.226, 11.582], [9.247, 6.236, 9.268], [9.109, 9.571, 13.071], [3.684, 3.921, 13.006], [4.824, 8.987, 5.482], [7.979, 6.825, 7.047], [5.261, 2.025, 12.098], [5.091, 6.034, 9.846], [10.262, 6.694, 10.401], [10.348, 5.186, 8.282], [2.428, 0.405, 9.803], [6.374, 5.89, 10.853], [9.706, 1.882, 8.003], [1.45, 1.134, 10.827], [9.043, 8.419, 11.918], [6.264, 7.131, 11.914], [5.014, 4.557, 7.798], [5.235, 0.651, 11.183], [10.426, 5.354, 6.667], [1.465, 5.712, 6.215], [8.13, 2.643, 15.922], [2.108, 9.359, 9.447], [2.702, 5.34, 8.493], [1.858, 7.337, 14.622], [10.083, 3.88, 6.11], [10.368, 2.542, 12.455], [9.359, 0.531, 8.837], [7.016, 2.098, 5.988], [4.957, 0.007, 6.089], [5.346, 5.989, 5.539], [6.513, 0.741, 8.457], [1.21, 9.049, 8.121], [5.143, 7.518, 6.149], [9.977, 2.309, 6.456], [7.856, 5.712, 10.117], [10.421, 10.477, 12.643], [1.196, 7.813, 12.174], [9.336, 6.486, 6.172], [7.905, 10.429, 8.476], [3.832, 0.487, 10.496], [2.366, 6.455, 7.366], [0.948, 1.643, 6.122], [5.551, 9.749, 11.885], [6.259, 1.071, 10.006], [7.331, 5.355, 7.236], [3.803, 7.815, 12.73], [8.602, 1.874, 5.648], [4.007, 3.739, 10.271], [1.222, 7.476, 7.911], [6.362, 3.542, 5.587], [3.753, 7.246, 7.012], [2.174, 0.802, 6.802], [5.378, 8.32, 12.692], [5.979, 4.816, 6.517], [10.334, 9.829, 8.396], [5.356, 10.391, 7.686], [4.13, 4.898, 9.114], [1.809, 9.721, 6.773], [2.388, 9.728, 13.868], [4.648, 3.577, 11.801], [3.577, 0.885, 5.981], [9.4, 0.972, 10.414], [6.096, 4.475, 11.717], [10.171, 7.223, 11.945], [8.545, 7.534, 8.367], [7.768, 5.593, 21.813], [9.288, 4.126, 19.593], [2.516, 6.712, 22.11], [2.508, 7.228, 19.948], [1.142, 10.066, 19.051], [9.518, 1.461, 22.111], [8.16, 3.494, 17.358], [7.765, 8.119, 21.621], [9.743, 6.344, 16.244], [4.266, 4.129, 23.21], [4.258, 2.872, 21.626], [6.016, 8.085, 23.572], [2.515, 1.464, 22.111], [7.62, 6.516, 18.002], [6.018, 6.711, 22.104], [4.265, 9.378, 23.207], [2.518, 5.278, 23.639], [0.947, 4.772, 18.447], [0.738, 1.923, 17.894], [0.763, 8.119, 21.623], [7.801, 7.869, 19.462], [2.522, 0.82, 18.089], [4.475, 3.045, 19.564], [6.019, 5.277, 23.633], [0.764, 2.87, 21.628], [6.22, 9.214, 19.428], [5.878, 0.286, 18.238], [6.017, 1.461, 22.109], [9.517, 2.834, 23.581], [2.514, 8.086, 23.579], [6.016, 0.025, 23.636], [2.517, 0.027, 23.637], [4.266, 0.346, 21.817], [7.766, 2.869, 21.625], [7.762, 1.013, 18.243], [0.686, 8.181, 19.39], [7.828, 2.771, 19.364], [0.539, 3.124, 19.525], [4.347, 8.094, 19.483], [4.284, 7.054, 17.717], [9.213, 9.098, 18.724], [0.766, 9.374, 23.208], [7.767, 9.374, 23.206], [9.517, 0.024, 23.638], [6.236, 4.078, 19.248], [3.867, 9.794, 18.505], [5.9, 6.794, 19.974], [9.762, 0.426, 17.909], [5.85, 5.053, 16.111], [7.767, 0.344, 21.819], [2.43, 5.676, 17.52], [5.806, 5.598, 17.931], [9.515, 8.082, 23.576], [0.244, 7.932, 15.78], [3.868, 4.607, 18.481], [7.768, 4.127, 23.206], [6.0, 1.661, 20.036], [9.515, 5.276, 23.635], [4.459, 1.847, 17.967], [0.767, 4.126, 23.212], [2.546, 2.125, 19.856], [6.015, 2.837, 23.577], [0.259, 9.79, 16.547], [0.767, 0.343, 21.818], [0.768, 5.591, 21.819], [2.515, 2.836, 23.583], [9.518, 6.71, 22.106], [4.258, 8.121, 21.623], [9.595, 1.594, 19.927], [4.265, 5.595, 21.818], [8.56, 3.688, 14.748], [2.838, 0.854, 16.185], [7.918, 0.123, 13.274], [7.869, 6.051, 14.74], [3.935, 8.981, 15.827], [9.207, 1.388, 16.084], [9.326, 5.279, 17.909], [0.87, 0.922, 14.817], [6.878, 10.398, 14.915], [9.596, 6.94, 19.99], [7.9, 2.582, 12.737], [1.341, 7.484, 17.565], [5.998, 9.922, 16.543], [6.726, 1.941, 15.383], [1.36, 4.854, 13.694], [4.43, 3.135, 15.552], [2.452, 4.708, 15.879], [9.414, 8.742, 14.44]]}, "structure_after_r2SCAN": {"cell_angstrom": [10.5, 10.5, 29.0], "elements": "O O O O Si O O Si Si Si O O Si O O O O Si Si O O O O O Si Si O Si O O O O O Si Si Si O Si Si Si Si O O O O O O Si O O O O O O O O O O Si Si Si O O Si O O Si O O O Si O O O Hf O O Hf O O O Hf O O Hf O Hf Hf O O O O Hf Hf Hf O O O Hf Hf O O O O O O O Hf Hf Hf Hf O O Hf Hf O O O O Hf O O Hf Hf O Hf O Hf O O O Hf O O O O O O Hf O O O O O O Sr Sr O Mg Sr Mg O Sr O O O Sr Sr O O", "tags": "0100101111100111011011101001101010000000011100100110101000010000011011102121121212222122211211122112222222111111122211111211211212121212222212111111111111111111", "positions_angstrom": [[6.782, 2.084, 7.6], [9.963, 6.465, 12.848], [2.41, 1.189, 8.398], [6.141, 0.869, 5.361], [2.509, 8.578, 13.003], [6.708, 7.78, 6.629], [6.044, 8.261, 14.052], [0.127, 1.346, 11.506], [9.319, 6.275, 9.24], [9.188, 9.854, 13.025], [3.882, 4.05, 12.929], [4.824, 8.987, 5.482], [7.979, 6.825, 7.047], [5.318, 2.04, 12.072], [5.138, 6.03, 9.778], [10.32, 6.965, 10.273], [10.348, 5.186, 8.282], [2.508, 0.396, 9.798], [6.466, 5.868, 10.714], [9.706, 1.882, 8.003], [1.553, 1.178, 10.809], [9.131, 8.758, 11.817], [6.428, 7.138, 11.715], [5.014, 4.557, 7.798], [5.326, 0.646, 11.204], [10.426, 5.354, 6.667], [1.465, 5.712, 6.215], [8.536, 3.254, 15.663], [2.14, 9.363, 9.419], [2.702, 5.34, 8.493], [2.003, 7.826, 14.411], [10.083, 3.88, 6.11], [10.427, 2.734, 12.265], [9.359, 0.531, 8.837], [7.016, 2.098, 5.988], [4.957, 0.007, 6.089], [5.346, 5.989, 5.539], [6.513, 0.741, 8.457], [1.21, 9.049, 8.121], [5.143, 7.518, 6.149], [9.977, 2.309, 6.456], [7.976, 5.653, 10.06], [10.571, 10.685, 12.685], [1.297, 8.22, 11.97], [9.336, 6.486, 6.172], [7.905, 10.429, 8.476], [3.919, 0.401, 10.505], [2.366, 6.455, 7.366], [0.948, 1.643, 6.122], [5.752, 9.772, 11.89], [6.281, 1.092, 9.988], [7.331, 5.355, 7.236], [3.915, 7.9, 12.448], [8.602, 1.874, 5.648], [4.056, 3.706, 10.223], [1.222, 7.476, 7.911], [6.362, 3.542, 5.587], [3.753, 7.246, 7.012], [2.174, 0.802, 6.802], [5.527, 8.264, 12.546], [5.979, 4.816, 6.517], [10.334, 9.829, 8.396], [5.356, 10.391, 7.686], [4.13, 4.898, 9.114], [1.809, 9.721, 6.773], [2.809, 10.07, 13.47], [4.751, 3.581, 11.723], [3.577, 0.885, 5.981], [9.464, 0.972, 10.401], [6.194, 4.453, 11.558], [10.302, 7.585, 11.778], [8.545, 7.534, 8.367], [8.183, 6.116, 21.509], [9.708, 4.611, 19.379], [2.931, 7.235, 21.806], [2.916, 7.751, 19.636], [1.502, 10.6, 18.708], [9.933, 1.984, 21.807], [8.718, 4.003, 17.114], [8.181, 8.642, 21.317], [10.211, 6.632, 15.977], [4.681, 4.651, 22.906], [4.673, 3.395, 21.322], [6.432, 8.608, 23.268], [2.931, 1.986, 21.807], [8.019, 7.043, 17.688], [6.433, 7.234, 21.8], [4.681, 9.9, 22.903], [2.934, 5.801, 23.335], [1.389, 5.294, 18.287], [1.111, 2.45, 17.51], [1.178, 8.642, 21.319], [8.202, 8.374, 19.158], [2.913, 1.323, 17.764], [4.87, 3.571, 19.265], [6.435, 5.8, 23.329], [1.18, 3.392, 21.324], [6.634, 9.717, 19.116], [6.241, 0.816, 17.977], [6.433, 1.984, 21.805], [9.932, 3.356, 23.277], [2.929, 8.608, 23.275], [6.432, 0.548, 23.332], [2.933, 0.55, 23.333], [4.681, 0.869, 21.513], [8.181, 3.392, 21.321], [8.139, 1.519, 17.963], [1.08, 8.718, 19.126], [8.245, 3.275, 19.09], [0.962, 3.604, 19.219], [4.761, 8.615, 19.183], [4.687, 7.607, 17.421], [9.61, 9.598, 18.389], [1.182, 9.897, 22.904], [8.182, 9.896, 22.902], [9.933, 0.547, 23.334], [6.661, 4.56, 18.918], [4.27, 10.339, 18.262], [6.313, 7.307, 19.677], [10.15, 0.924, 17.596], [6.268, 5.473, 15.893], [8.182, 0.867, 21.515], [2.82, 6.255, 17.342], [6.192, 6.112, 17.662], [9.931, 8.605, 23.272], [0.498, 8.387, 15.583], [4.278, 5.192, 18.305], [8.184, 4.65, 22.902], [6.393, 2.172, 19.74], [9.931, 5.799, 23.331], [4.829, 2.377, 17.673], [1.182, 4.648, 22.908], [2.939, 2.617, 19.55], [6.431, 3.359, 23.273], [0.591, 10.328, 16.189], [1.182, 0.865, 21.514], [1.184, 6.114, 21.515], [2.931, 3.359, 23.279], [9.934, 7.233, 21.802], [4.673, 8.644, 21.319], [10.014, 2.076, 19.614], [4.681, 6.118, 21.514], [9.104, 4.203, 14.483], [3.259, 1.271, 15.878], [8.064, 0.49, 13.19], [8.057, 6.649, 14.521], [4.424, 9.447, 15.43], [9.368, 1.758, 15.7], [9.732, 5.802, 17.732], [1.366, 1.328, 14.432], [7.8, 11.311, 15.144], [9.997, 7.457, 19.685], [8.03, 2.928, 12.573], [1.652, 8.022, 17.323], [6.447, 10.469, 16.257], [7.075, 2.71, 15.129], [1.032, 5.255, 14.085], [4.717, 3.658, 15.292], [2.803, 5.25, 15.756], [9.38, 9.02, 14.42]]}, "run_times": ["melt and quench of 2 cells with the learned potential PET-MAD, 64 runs (160 atoms): 2,063 to 6,401 s each on 4 vCPUs (AMD EPYC, Intel Xeon).", "r²SCAN relaxation, 127 runs (160 atoms): 87 to 799 s each on 16 vCPUs (AMD EPYC, Intel Xeon).", "HSE06 single point, 4 runs (160 atoms): 402 to 529 s each on 16 vCPUs (AMD EPYC)."]}